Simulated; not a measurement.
{"formula": "Rb3AsSe4", "space_group": "Pnma", "property": "lattice thermal conductivity", "of": {"temperature_K": 300}, "method": {"name": "the phonons' Boltzmann equation with three-phonon, four-phonon and isotope scattering, and wave-like tunnelling between branches, on forces from r²SCAN+rVV10", "program": "The DFT code, phono3py 4.13 and FourPhonon 1.3, with our own scripts for the force constants", "known_error": "In our test of r²SCAN near 300 K on 7 crystals with such strongly damped phonons, it was typically a factor of 1.4 from the measured value, and mostly too low."}, "notes": ["The crystal is taken as perfectly ordered, and any mixing of its elements on one kind of site, as in a solid solution, would usually lower the conductivity, and greatly if their masses differ widely.", "The conductivity is a mean over directions, for the perfect lattice as it is at 0 K, whether or not that survives to this temperature.", "The force constants were fitted to the forces in 46 randomly displaced supercells, with Born charges found by perturbation theory with r²SCAN.", "The strongest bonds set the cubic forces' share, which says little of a loosely held atom.", "The carriers' medians are weighted by the heat that each mode carries, and that of the free path needn't be the product of the other two. These medians follow whichever modes still carry the heat, so more scattering can raise them.", "Branches are counted from the lowest at each wavevector.", "The phonons' mesh has 175 wavevectors, and a listed mode's share of the heat is that of all its equivalent wavevectors together. The modes nearest Γ also stand for the longer waves that the mesh misses, so their shares, and those of the lowest frequencies, depend on the mesh.", "Tunnelling between branches is in the conductivity, and is left out of the shares of the heat and of the medians.", "An element's sites are numbered in the order in which the structure lists them.", "Wavevectors q are in the reciprocal axes of the conventional cell.", "The remaining notes are on the crystal's structure and ground state.", "The gap in r²SCAN+rVV10 is typically 20 to 30% too narrow, by our tests."], "caution": "Some of these results are doubtful; see the notes after them.", "structure": {"cell": {"a": 9.631, "b": 11.319, "c": 9.927}, "sites": [["Rb", "4c", 0.1479, 0.25, 0.0902], ["Rb", "8d", 0.0505, 0.5423, 0.305], ["As", "4c", 0.2265, 0.25, 0.5254], ["Se", "4c", 0.0098, 0.25, 0.4185], ["Se", "4c", 0.1948, 0.25, 0.7568], ["Se", "8d", 0.1537, 0.5793, 0.9664]], "relaxed_in": "r²SCAN+rVV10", "starting_structure": "a calculated one from the Materials Project"}, "values": {"conductivity_W_per_m_K": 0.37, "conductivity_by_axis_W_per_m_K": {"a": 0.36, "b": 0.42, "c": 0.32}, "isotopically_pure_conductivity_W_per_m_K": 0.37, "conductivity_in_100_nm_grains_W_per_m_K": 0.33, "conductivity_by_axis_within_one_100_nm_grain_W_per_m_K": {"a": 0.31, "b": 0.39, "c": 0.29}, "frequency_below_which_heat_is_carried_in_100_nm_grains_cm-1": {"50%": 21, "90%": 66}, "percent_of_heat_by_the_lowest_three_branches_in_100_nm_grains": 66, "lattice_thermal_diffusivity_mm2_per_s": 0.31, "isochoric_heat_capacity_MJ_per_m3_K": 1.18, "heat_carriers": {"median_free_path_nm": 11, "median_speed_km_per_s": 1.3, "median_lifetime_ps": 7.2, "percent_of_heat_capacity_that_carries_half_the_heat": 0.52}, "frequency_below_which_heat_is_carried_cm-1": {"50%": 20, "90%": 60}, "percent_of_heat_by_frequency_cm-1": {"0 to 10": 14, "10 to 20": 37, "20 to 30": 22, "30 to 40": 7, "40 to 50": 6, "50 to 60": 3, "60 to 70": 3, "70 to 80": 2, "over 80": 5}, "percent_of_heat_by_branch": {"1": 25, "2": 24, "3": 21, "4": 3, "5": 1, "6": 1, "7 to 96": 25}, "modes_that_carry_the_most_heat": [{"branch": 3, "at": "q = (1/7, 0, 0)", "equivalent_wavevectors": 2, "frequency_cm-1": 13, "speed_km_per_s": 2.6, "lifetime_ps": 20, "percent_of_heat": 3.6}, {"branch": 1, "at": "q = (1/7, 0, 0)", "equivalent_wavevectors": 2, "frequency_cm-1": 7, "speed_km_per_s": 1.4, "lifetime_ps": 65, "percent_of_heat": 3.5}, {"branch": 3, "at": "q = (1/7, 1/5, 0)", "equivalent_wavevectors": 4, "frequency_cm-1": 22, "speed_km_per_s": 2.6, "lifetime_ps": 8.5, "percent_of_heat": 3.4}, {"branch": 3, "at": "q = (1/7, 0, 1/5)", "equivalent_wavevectors": 4, "frequency_cm-1": 21, "speed_km_per_s": 2.3, "lifetime_ps": 9.0, "percent_of_heat": 3.1}, {"branch": 3, "at": "q = (0, 1/5, 0)", "equivalent_wavevectors": 2, "frequency_cm-1": 16, "speed_km_per_s": 2.6, "lifetime_ps": 12, "percent_of_heat": 3.0}, {"branch": 2, "at": "q = (1/7, 1/5, 0)", "equivalent_wavevectors": 4, "frequency_cm-1": 11, "speed_km_per_s": 1.4, "lifetime_ps": 24, "percent_of_heat": 2.8}, {"branch": 2, "at": "q = (1/7, 0, 0)", "equivalent_wavevectors": 2, "frequency_cm-1": 9, "speed_km_per_s": 1.7, "lifetime_ps": 33, "percent_of_heat": 2.7}, {"branch": 1, "at": "q = (0, 1/5, 0)", "equivalent_wavevectors": 2, "frequency_cm-1": 8, "speed_km_per_s": 1.4, "lifetime_ps": 36, "percent_of_heat": 2.5}], "heat_capacity_weighted_anharmonic_linewidth_percent_of_frequency": 5.2, "cubic_forces_at_classical_thermal_displacements_percent_of_harmonic": 23, "four_phonon_percent_of_heat_carrying_phonons_scattering": 13, "tunnelling_percent_of_conductivity": 39}, "ground_state": {"method": "r²SCAN+rVV10", "program": "dft", "energy_above_hull_meV_per_atom": 0, "magnetic_order": "none"}, "notes_on_the_results": {"notes": ["The conductivity would be 11% higher without four-phonon scattering, and unchanged in the relaxation-time approximation.", "Our own correction for the longest sound waves, which phono3py's mesh samples poorly, gives 10% of the conductivity.", "The grains' walls are taken to scatter every phonon. The conductivity in grains includes 0.14 W/(m K) of tunnelling, which was calculated again with the walls' scattering added to the modes' widths. The values by axis within one grain include tunnelling.", "Tunnelling isn't calculated again for the mean values without four-phonon scattering and with one isotope of each element, but is held at 0.14 W/(m K).", "By the fitted force constants, the lowest optical mode at Γ is 31 cm⁻¹, with 54% of its kinetic energy on Se (35% on Se3 and 16% on Se2) and 46% on Rb (37% on Rb2); and the lowest mode of the waves that double the cell, at q = (0, 1/2, 0), is 20 cm⁻¹, moving the atoms mostly along c, with 51% of its kinetic energy on Se (29% on Se3 and 14% on Se2), 39% on Rb (30% on Rb2) and 10% on As. Under 40 cm⁻¹ the fit can be off by tens of cm⁻¹, and can hide a weak instability. A mode can be low because its atoms are heavy, so these shares needn't show which atom is held most loosely.", "At 300 K its phonons are strongly damped. Heat then also shifts their frequencies, which is left out, and can change the value by a third or more.", "A separate calculation of its harmonic spectrum, by frozen waves, found no imaginary mode at its own wavevectors."]}, "run_times": {"this_property": ["Drawing of randomly displaced supercells: 2 s on 4 vCPUs (Intel Xeon).", "r²SCAN+rVV10 single point, 50 runs: from 24 s (96 atoms, 4 k-points) to 4.9 min (160 atoms, 2×2×2 k-mesh) on 16 vCPUs, summing to 57 min.", "r²SCAN DFPT permittivity and Born charges with their ground state (32 atoms, 3×3×3 k-mesh, further k-points of its own for the field's response): 3.6 min on 16 vCPUs (Intel Xeon).", "phono3py and FourPhonon, phonon Boltzmann transport with three-phonon scattering and randomly sampled four-phonon processes, after a fit of force constants to given forces (32 atoms, 175 three-phonon q-points): 5.2 min on 16 vCPUs (Intel Xeon).", "Together these used 18 vCPU-hours."]}}